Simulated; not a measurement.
{"formula": "RbNaNiAs2", "space_group": "Cmcm", "property": "refractive index and optical absorption", "method": {"name": "r²SCAN by independent particles, moved to HSE06's gap, without excitons, local fields, phonons or spin–orbit coupling", "program": "dft"}, "notes": ["The onsets share the error of HSE06's gap. In our tests on eight compounds of Cr, Fe, Co or Ni without moments, HSE06's gap was always wider than the measured one, by 0.5 to 2.3 eV, about as much as it lay above plain r²SCAN's.", "Coordinates of k are in the reciprocal axes of the conventional cell."], "caution": "Some of these results are doubtful; see the notes after them.", "structure": {"cell": {"a": 6.769, "b": 12.556, "c": 5.686}, "sites": [["Rb", "4c", 0, 0.3928, 0.25], ["Na", "4c", 0, 0.7982, 0.25], ["Ni", "4a", 0, 0, 0], ["As", "8g", 0.1785, 0.1126, 0.25]], "relaxed_in": "r²SCAN", "starting_structure": "a calculated one, made by putting other elements into a structure from the Materials Project or the Crystallography Open Database and relaxing it with the learned potential PET-OMat"}, "values": {"refractive_index_at_long_wavelengths": 2.86, "electronic_permittivity": 8.17, "refractive_index_at_589_nm": 4.2, "refractive_index_at_589_nm_by_polarisation": {"along a": 3.9, "along b": 3.77, "along c": 4.85}, "birefringence_at_long_wavelengths": 0.305, "birefringence_at_589_nm": 1.072, "abbe_number": null, "onset_of_direct_absorption_at_1_per_μm_eV": 2.02, "onset_above_band_gap_eV": 0.6, "onset_of_direct_absorption_at_10_per_μm_eV": 2.17, "direct_absorption_at_589_nm_per_μm": 4.7, "efficiency_of_an_ideal_solar_cell_0.5_μm_thick_by_direct_absorption_percent": 16.9}, "ground_state": {"method": "r²SCAN", "program": "dft", "energy_above_hull_meV_per_atom": 0, "magnetic_order": "none"}, "notes_on_the_results": {"notes": ["The shift to HSE06's gap, of 1.03 eV, is probably set by d or f levels. It would then be false for the other transitions, and this spectrum far from the real one.", "Every transition is moved up by 1.03 eV, which makes the least direct gap 1.51 eV, as in HSE06. The band gap in HSE06 is 1.42 eV, and without phonons nothing is absorbed between the two.", "The transition across r²SCAN's least direct gap, at a point near k = (0.49, 0, 0), is forbidden or nearly so: its Kane energy 2|p|²/m is under 0.01 eV. The first transition at that point whose mean Kane energy is 1 eV or more lies 0.67 eV higher.", "Direct absorption that is under 1 per μm, but can still matter in a thick piece, begins at the least direct gap of 1.51 eV.", "Some polarisation reaches 1 per μm at 1.98 eV, and at 2.13 eV all of them do, a spread of 0.15 eV. By axis, it is first reached at 1.98 eV along a, 2.13 eV along b and 2.01 eV along c.", "Up to 9 eV, the mean ε₂, smoothed by 0.1 eV, has peaks of 14 at 2.4 eV and 6.3 at 6.7 eV.", "Light of 589 nm lies above the direct gap, so the index there is the real part of a complex one, which we haven't tested and which can change fast with the wavelength. The mean index doesn't rise from 656 nm to 486, where it is 3.58 and 3.09, so it has no Abbe number.", "Sunlight (AM1.5G) offers 32.0 mA/cm² above the band gap of 1.42 eV, of which a film 500 nm thick on a mirror, with no reflection at its front, absorbs 16.6 by direct transitions. With only the radiative loss of a perfect absorber with that gap, a film's efficiency would be 16.9%. That is as uncertain as the absorption near the edge.", "The shift exceeds the gap that it corrects, so the strength of the absorption near the edge is uncertain.", "The remaining notes are on the crystal's structure and ground state.", "In r²SCAN, a gap as narrow as this crystal's is often half the real one, or less."], "on_the_method": {"known_error": "In our test on pyrite, in which so large a shift was set by d levels, this method put the edge of absorption over 1 eV too high."}}, "run_times": {"this_property": ["HSE06 single point (10 atoms, 64 k-points): 16 s on 16 vCPUs (AMD EPYC).", "r²SCAN single point with independent-particle optics (10 atoms, 144 k-points, 36-point k-mesh for the optics, 121 bands, k·p interpolation between the k-points): 67 s on 4 vCPUs (AMD EPYC).", "r²SCAN single point with independent-particle optics (10 atoms, 144 k-points, 1 k-point for the optics, 24 empty bands): 23 s on 4 vCPUs (AMD EPYC).", "Together these used 10 vCPU-minutes."]}}